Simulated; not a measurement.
{"material": "amorphous Ge₁₄As₈Te₇₈", "nominal_atomic_percent": {"As": 8.0, "Ge": 14.0, "Te": 78.0}, "how_its_cells_were_made": "A learned potential (a NEP) cooled 6 melts of about 100 atoms (starting temperature 1200 K) at 0.7 K/ps, under 0.3 GPa, and another, PET-MAD, annealed them. VASP, in r²SCAN+rVV10 without spin, then relaxed each glass's atoms and volume at 0 K. The melts were cooled under a load, which was chosen to bring six trial glasses near their measured densities. So fast a quench leaves more disorder than a real glass has, and the composition may really crystallise or unmix.", "cell": "Number 5 of 6. One cell's values scatter about the glass's.", "atoms_in_the_cell": {"As": 8, "Ge": 14, "Te": 78}, "structure": {"method": "A learned potential's quench, last relaxed in r²SCAN+rVV10 by our DFT code.", "cubic_cell_side_angstrom": 15.172, "positions_angstrom": {"As": [[11.82, 7.68, 2.91], [10.53, 1.94, 2.42], [14.58, 9.09, 7.29], [0.62, 4.38, 13.28], [7.92, 4.33, 1.17], [0.42, 5.54, 9.01], [11.8, 1.55, 9.9], [9.52, 7.55, 2.03]], "Ge": [[5.45, 5.29, 5.47], [8.16, 14.42, 10.32], [14.89, 2.29, 1.05], [14.57, 9.04, 0.43], [10.16, 11.38, 2.59], [14.68, 11.1, 4.12], [8.0, 14.47, 1.23], [14.27, 2.75, 5.07], [14.6, 5.77, 14.97], [8.42, 10.98, 12.04], [11.83, 5.01, 10.74], [7.03, 10.13, 0.39], [2.57, 5.17, 10.29], [11.91, 0.03, 1.66]], "Te": [[2.48, 6.16, 12.72], [1.96, 3.18, 0.15], [2.61, 11.57, 6.16], [9.87, 6.76, 10.61], [15.16, 1.36, 7.11], [2.86, 13.26, 3.11], [1.48, 14.43, 13.02], [9.75, 9.58, 0.36], [7.65, 6.7, 4.92], [2.96, 14.32, 6.9], [6.0, 3.06, 6.68], [8.72, 2.99, 11.44], [9.77, 5.84, 0.08], [7.46, 11.99, 2.45], [12.55, 7.45, 7.49], [7.14, 12.3, 13.89], [11.06, 3.56, 12.82], [11.65, 12.96, 10.99], [8.91, 0.27, 8.01], [13.06, 4.11, 1.08], [14.74, 13.0, 14.42], [14.27, 1.85, 10.83], [12.88, 7.59, 14.19], [13.76, 11.08, 9.71], [11.59, 5.23, 4.41], [5.62, 14.15, 7.68], [11.72, 2.29, 5.25], [6.42, 13.3, 5.13], [8.69, 3.68, 7.63], [0.4, 1.22, 3.31], [10.64, 13.26, 0.54], [9.8, 14.81, 12.26], [7.94, 11.88, 9.7], [14.48, 5.31, 4.91], [13.5, 0.54, 14.79], [8.11, 11.21, 6.14], [4.8, 9.37, 11.34], [6.89, 4.89, 12.11], [8.87, 0.28, 3.67], [4.4, 9.44, 3.86], [1.28, 7.98, 8.8], [12.43, 11.07, 5.91], [13.15, 10.73, 1.85], [5.88, 0.82, 13.29], [8.7, 6.46, 7.72], [7.28, 8.65, 12.42], [2.51, 2.5, 7.62], [8.68, 4.16, 3.75], [14.26, 12.83, 7.6], [10.68, 13.25, 4.77], [9.0, 2.1, 0.19], [3.17, 10.97, 14.89], [11.59, 9.0, 9.69], [0.23, 8.55, 4.82], [10.54, 9.17, 4.61], [4.77, 6.21, 9.28], [5.88, 0.58, 10.47], [3.7, 6.75, 6.77], [11.88, 3.76, 8.4], [6.27, 9.14, 6.32], [5.47, 0.84, 1.65], [13.13, 14.37, 3.81], [4.3, 0.39, 4.22], [4.44, 12.05, 12.17], [4.77, 3.32, 13.29], [3.94, 10.54, 8.36], [5.26, 7.46, 2.13], [3.91, 13.82, 0.53], [2.21, 11.44, 10.41], [0.68, 10.29, 13.6], [10.98, 10.77, 12.58], [1.0, 7.2, 1.34], [2.92, 2.59, 10.4], [14.15, 6.18, 11.17], [2.02, 10.42, 2.3], [4.24, 5.07, 3.15], [0.44, 14.6, 10.47], [11.75, 14.79, 8.07]]}}, "density": {"method": "The volume that VASP's r²SCAN+rVV10 gave after the learned potential's quench.", "known_error": "It was about 4% under the measured density in 32 chalcogenide glasses and films.", "g_per_cm3": 5.5}, "thermal_conductivity": {"method": "Calculated by the harmonic theory of Allen and Feldman, in r²SCAN+rVV10 without spin, by our plane-wave PAW DFT code. That relaxed the cell's atoms again at its volume, to 0.003 eV/Å, and found its force constants by perturbation theory, at 300 eV and Γ. They were interpolated to 4×4×4 wavevectors. The long-ranged forces of the Born charges are left out in this cell, where the filled and empty levels at that k-point, which may be a defect's, lie within 0.5 eV, and the levels there are smeared by 0.05 eV. A mode's diffusivity sums its couplings to the others by the heat flux, and we gave that sum's delta function a Gaussian's standard deviation of 0.27 meV, which is four spacings of the lower half of the modes. The modes have Bose–Einstein statistics, and the structure is frozen at every temperature. Anharmonicity, the long free paths of sound waves, any electrons' heat and a film's interfaces are left out.", "known_error": "It usually reads low, and it failed its check on changes. For about 35 chalcogenide glasses and films at room temperature, it gave a median of about 0.75 of the measured value, and 0.6 to 1.15 for eight in ten. Most bulk selenides read about 0.7, as did Ge₂Sb₂Te₅, the best-measured film, while one laboratory's films and two Te-rich glasses mostly read high. It followed the changes among bulk Ge–Ga–Se glasses, but among like tellurides it did worse than assuming none. Other temperatures are unchecked, and many such glasses soften or crystallise below 600 K.", "at_300_k_w_per_m_k": 0.13, "along_x_y_and_z_at_300_k_w_per_m_k": [0.117, 0.143, 0.13], "by_temperature_w_per_m_k": {"100 K": 0.123, "150 K": 0.127, "200 K": 0.129, "250 K": 0.129, "300 K": 0.13, "400 K": 0.13, "500 K": 0.13, "600 K": 0.13}}, "run_times": ["r²SCAN+rVV10 relaxation, perturbation theory and Allen–Feldman sums in our DFT code (100 atoms): 2,837 s on 16 vCPUs (AMD EPYC)."]}